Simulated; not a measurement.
{"formula": "Mn4Si7", "space_group": "P-4c2", "property": "surface energy and band edges", "of": {"face": "(0 0 1)", "termination": "half a plane of MnSi2, with Mn at 1.01 Å beneath it as cut"}, "method": {"name": "r²SCAN on a slab", "program": "dft"}, "notes": ["Those differ slightly, which adds to the error of any difference between the runs, and can by itself fail a check.", "The cut leaves half of one plane on each side, and a face that ends in a whole plane can have very different values.", "The cut breaks 40.2 Mn–Si (2.27 to 2.73 Å), 20.1 Si–Si (2.41 to 2.65 Å) and 6.7 Mn–Mn (2.91 Å) bonds per nm², for the two new faces together.", "The slab is bare and stoichiometric. A learned potential (PET-OMat) chose its cut and starting positions, from which r²SCAN relaxed it, with its middle held.", "The remaining notes are on the crystal's structure and ground state.", "A real form can lie above another if it is made at high pressure or temperature. DFT can also misrank two forms, as r²SCAN puts rutile above anatase, and hcp Co above bcc.", "In an intermetallic compound, boride, carbide or silicide of a transition metal, the gap in r²SCAN can be too wide as well as too narrow.", "r²SCAN can choose the wrong magnetic order, or give one to a crystal that really has none."], "caution": "Some of these results are doubtful; see the notes after them.", "values": {"surface_energy_J_per_m2": null, "ionisation_energy_eV": null, "electron_affinity_eV": null}, "structure": {"cell": {"a": 5.463, "c": 17.193}, "sites": [["Mn", "2a", 0, 0, 0.25], ["Mn", "2c", 0, 0, 0], ["Mn", "4h", 0.5, 0.5, 0.1303], ["Mn", "4i", 0, 0.5, 0.0651], ["Mn", "4i", 0, 0.5, 0.3086], ["Si", "4e", 0.3339, 0.3339, 0.25], ["Si", "8j", 0.1593, 0.3219, 0.6827], ["Si", "8j", 0.1561, 0.1977, 0.3868], ["Si", "8j", 0.2282, 0.3462, 0.9604]], "relaxed_in": "r²SCAN", "starting_structure": "a measured one from the Crystallography Open Database", "slab": {"atoms": 176, "thickness_A": 34.4, "surface_cell": {"a": 7.73, "b": 7.73, "gamma": 90.0}}}, "ground_state": {"method": "r²SCAN", "program": "dft", "energy_above_hull_meV_per_atom": 18, "magnetic_order": "ferrimagnetic"}, "notes_on_the_results": {"notes": ["The slab, or the cell that it's set against, may not have kept the crystal's state of spins and orbitals, since the slab has under a quarter of that cell's gap. So its figures are unreliable, and none is given as a value.", "The remaining notes are on the crystal's structure and ground state.", "The crystal lies 18 meV per atom above another structure of this formula, one from our own calculations in space group C2/m."], "on_the_method": {"known_error": "None applies, since it gives no value."}}, "run_times": {"this_property": ["The learned potential PET-OMat, first guess at the structure, which DFT may not use (44 atoms): 13 s on 4 vCPUs (AMD EPYC).", "The learned potential PET-OMat, screening and relaxations of candidate slabs, 4 runs: from 84 s (at most 96 atoms, 1 face) to 4.9 min (at most 200 atoms, 8 faces) on 16 vCPUs (AMD EPYC), summing to 12 min.", "r²SCAN single point, 20 runs (spin-polarised): from 39 s (44 atoms, 32 k-points) to 12 min (88 atoms, 100 k-points, cell with vacuum) on 16 vCPUs (AMD EPYC), summing to 92 min.", "r²SCAN single point, 7 runs (spin-polarised, cell with vacuum): from 7.7 min (264 atoms, 4 k-points) to 77 min (264 atoms, 20 k-points) on 32 vCPUs, summing to 2.8 h.", "r²SCAN relaxation in a fixed cell, with its SCF unconverged, 4 runs (176 atoms, 3 k-points, spin-polarised, cell with vacuum): from 1.8 h to 4.1 h on 16 vCPUs (AMD EPYC), summing to 12 h.", "r²SCAN relaxation in a fixed cell, out of memory, 2 runs (176 atoms, 3 k-points, spin-polarised, cell with vacuum): 5 s each on 32 vCPUs (AMD EPYC).", "r²SCAN relaxation in a fixed cell (44 atoms, 9 k-points, spin-polarised, cell with vacuum, 12 steps): 10 min on 16 vCPUs (AMD EPYC).", "r²SCAN relaxation in a fixed cell, 2 runs (spin-polarised, cell with vacuum): 3.4 h (176 atoms, 25 k-points, 6 steps) and 4.8 h (132 atoms, 21 k-points, 7 steps) on 32 vCPUs (AMD EPYC).", "r²SCAN relaxation in a fixed cell, 11 runs (spin-polarised, cell with vacuum): from 2.1 min (88 atoms, 25 k-points, 3 steps) to 9.7 min (132 atoms, 21 k-points, 7 steps) on 16 vCPUs (AMD EPYC), summing to 51 min.", "r²SCAN relaxation in a fixed cell, unfinished (88 atoms, 49 k-points, spin-polarised, cell with vacuum): 7.3 h on 16 vCPUs (AMD EPYC).", "HSE06 single point with band energies (44 atoms, 16 k-points, bands at 1 k-point, spin-polarised): 1.8 min on 32 vCPUs (AMD EPYC).", "HSE06 single point (44 atoms, 16 k-points, spin-polarised): 7.8 min on 16 vCPUs (AMD EPYC).", "r²SCAN single point with band energies (44 atoms, 16 k-points, bands at 1 k-point, spin-polarised): 66 s on 4 vCPUs (AMD EPYC).", "HSE06 single point, with its SCF unconverged, 5 runs (88 atoms, spin-polarised, cell with vacuum): from 12 min (9 k-points) to 67 min (8 k-points) on 32 vCPUs (AMD EPYC), summing to 2.2 h.", "HSE06 single point, unfinished, 3 runs (88 atoms, spin-polarised, cell with vacuum): from 5.0 h (9 k-points) to 5.0 h (8 k-points) on 32 vCPUs (AMD EPYC), summing to 15 h.", "r²SCAN single point, 2 runs (40 k-points, spin-polarised, cell with vacuum): 38 min (88 atoms) and 3.6 h (132 atoms) on 32 vCPUs.", "r²SCAN single point (88 atoms, 8 k-points, spin-polarised, cell with vacuum): 15 min on 16 vCPUs (AMD EPYC).", "Together these used 1397 vCPU-hours.", "These runs were for 7 cuts of its faces together."]}}